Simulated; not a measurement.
{"formula": "RuSe2", "space_group": "Pa-3", "property": "relaxed structure and ground state", "method": {"name": "rVV10", "program": "VASP 6.6.1", "in_general": "The crystal is relaxed with density functional theory in VASP, a plane-wave PAW code, using rVV10, a nonlocal van der Waals functional, with spin. DFT starts from a learned potential's guess (PET-MAD or PET-OMat) where that lies near the starting structure, and from the starting structure too where the guess goes far. A few collinear magnetic orders are tried wherever a moment survives, and the relaxation keeps the starting symmetry unless such an order lowers it. All this is at 0 K, for perfectly ordered crystals, without zero-point energy, spin–orbit coupling or a Hubbard U. VASP gives the energies, forces and stresses, and our own optimiser moves the atoms and the cell, with the stress corrected for the finite cutoff."}, "values": {"volume_Å3_per_atom": 18.77, "density_g_per_cm3": 7.64, "formation_energy_eV_per_atom": -0.365, "band_gap_eV": 0.27, "least_direct_gap_eV": 0.59, "magnetic_order": "none"}, "structure": {"cell": {"a": 6.084}, "sites": [["Ru", "4a", 0, 0, 0], ["Se", "8c", 0.379, 0.379, 0.379]], "relaxed_in": "rVV10", "starting_structure": "a measured one from the Crystallography Open Database", "before_relaxation": {"space_group": "Pa-3", "cell": {"a": 5.934}, "sites": [["Ru", "4a", 0, 0, 0], ["Se", "8c", 0.3807, 0.3807, 0.3807]]}}, "measured": ["Measured at an unlisted temperature: a = 5.934 Å (Lutz et al., Acta Crystallographica C, 1990; COD 9014395). The relaxed volume is 7.8% larger. In the measured cell, the relaxed fractional coordinates put every atom within 0.02 Å of its measured place."], "notes_on_the_results": {"notes": ["Relaxed RuSe₂: space group Pa-3, 12 atoms in the primitive cell, 18.77 Å³ per atom, 7.64 g/cm³", "Neighbours: Ru has 6 Se at 2.53 Å [RuSe₆ octahedron, angles 85 to 95°]. Se has 3 Ru at 2.53 Å and 1 Se at 2.55 Å.", "Formation energy: −0.365 eV per atom, from hcp Ru (space group P6_3/mmc) and trigonal Se (space group P3_121).", "Magnetism: no moments survive from a start with parallel spins.", "Band gap (rVV10): 0.27 eV, indirect, from a point near k = (0.4, 0, 0) to Γ. The least direct gap is 0.59 eV, at Γ. Here k is in the reciprocal axes of the conventional cell."]}, "run_times": {"this_calculation": ["VASP, rVV10 single point, 3 runs (12 atoms): from 24 s (3×3×3 k-mesh, spin-polarised, light settings) to 41 s (128 k-points) on 16 vCPUs (AMD EPYC), summing to 1.7 min.", "The learned potential PET-OMat, finite-difference Hessian to precondition DFT's relaxation (12 atoms): 8 s on 4 vCPUs (Intel Xeon).", "VASP, rVV10 relaxation (12 atoms, 54 k-points, 3 steps): 58 s on 16 vCPUs (AMD EPYC).", "VASP, rVV10 single point with band energies (12 atoms, 5×5×5 k-mesh, bands at 60 k-points): 89 s on 16 vCPUs (AMD EPYC).", "Together these used 67 vCPU-minutes."]}}